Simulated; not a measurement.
{"formula": "LaNiO2", "space_group": "P4/mmm", "property": "the elastic constants, and the bulk, shear and Young's moduli, in HSE06+D3", "method": {"name": "small strains in HSE06, starting from the crystal as relaxed in HSE06+D3", "program": "dft", "run_in": "HSE06+D3", "in_general": "The crystal is relaxed in HSE06, with D3 dispersion if its ground state is in HSE06+D3 or has layers, chains or molecules, and strained slightly along each independent direction, in its magnetic order. Each cell's atoms are relaxed on a coarse k-mesh, and r²SCAN's change of stress on a fine one corrects for that, except in magnetic, correlated or nearly gapless insulators. The moduli are Hill's means at 0 K. The DFT code relaxes the crystal and each strained cell's atoms, and gives the stresses. Our own scripts combine them and fit the constants.", "caveats": ["Those differ slightly, which adds to the error of any difference between the runs, and can by itself fail a check."]}, "structure": {"cell": {"a": 3.936, "c": 3.279}, "sites": [["La", "1a", 0, 0, 0], ["Ni", "1d", 0.5, 0.5, 0.5], ["O", "2e", 0, 0.5, 0.5]], "relaxed_in": "HSE06+D3", "starting_structure": "a calculated one from the Materials Project"}, "values": {"bulk_modulus_in_HSE06+D3_in_GPa": 169, "shear_modulus_in_HSE06+D3_in_GPa": 81, "Young's_modulus_in_HSE06+D3_in_GPa": 209}, "notes_on_the_results": {"notes": ["The DFT code strained the relaxed crystal in HSE06+D3. Its largest moment is 1.10 μB. Its stresses are corrected for a coarse k-mesh by runs of r²SCAN+rVV10. r²SCAN+rVV10 has next to no gap there, so a second coarse mesh checks that correction.", "Elastic constants in GPa (atoms relaxed under strains of about 2%, x along a and y in the plane of a and b): C₁₁ = 359, C₁₂ = 142, C₁₃ = 65.7, C₃₃ = 281, C₄₄ = 49.5, C₆₆ = 96.6.", "A polycrystal, by Hill's mean: bulk modulus 169 GPa, shear modulus 80.6 GPa, Young's modulus 209 GPa, Poisson's ratio 0.29.", "With 250 k-points on the coarse mesh in place of 128, the bulk and shear moduli are 169 and 80.0 GPa, and single strains' stiffnesses move by up to 2%.", "Held at HSE06+D3's lattice and not its own, and with its atoms relaxed, r²SCAN+rVV10 gives a bulk modulus of 181 GPa and a shear modulus of 82.8 GPa."], "on_the_method": {"caveats": ["The DFT code strained the relaxed crystal in HSE06+D3. Its largest moment is 1.10 μB. Its stresses are corrected for a coarse k-mesh by runs of r²SCAN+rVV10.", "With 250 k-points on the coarse mesh in place of 128, the bulk and shear moduli are 169 and 80.0 GPa, and single strains' stiffnesses move by up to 2%."]}}, "run_times": {"this_calculation": ["r²SCAN+rVV10 relaxation in a fixed cell for the elastic constants, 5 runs (8 atoms, 3,024 k-points, spin-polarised, 3 steps): 67 s to 11 min each on 16 vCPUs, summing to 28 min.", "HSE06+D3 relaxation in a fixed cell for the elastic constants, 5 runs (8 atoms, 128 k-points, spin-polarised, 3 steps): 2.7 to 4.9 min each on 16 vCPUs (AMD EPYC), summing to 19 min.", "r²SCAN+rVV10 single point for the elastic constants, 7 runs (8 atoms, spin-polarised): from 24 s (128 k-points) to 37 s (250 k-points) on 4 vCPUs (Intel Xeon), summing to 3.9 min.", "r²SCAN+rVV10 single point for the elastic constants, 2 runs (8 atoms, 250 k-points, spin-polarised): 6 to 10 s each on 16 vCPUs.", "r²SCAN+rVV10 single point for the elastic constants, 5 runs (8 atoms, 3,024 k-points, spin-polarised): 60 s to 3.0 min each on 16 vCPUs (Intel Xeon), summing to 11 min.", "HSE06+D3 single point for the elastic constants, 4 runs (8 atoms, 250 k-points, spin-polarised): 3.4 to 4.5 min each on 16 vCPUs, summing to 15 min.", "Together these used 20 vCPU-hours."]}}